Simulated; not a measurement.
{"title": "H* + H* → H₂(g), at the two atoms of one dimer (Si–H and Ge–H) on otherwise Cl-covered Si(001)-2×1", "sort": "recombinative desorption", "process": "epitaxy on Si from the vapour, or its doping, pretreatment or contamination", "equation": "H* + H* → H₂(g)", "surface": "Cl-covered Si(001)-2×1: rows of dimers, eight to a cell. Each dangling bond bears Cl, except at the reacting site. The site is the two atoms of one dimer (Si and Ge), which each bear H. In the equation, * marks a group on the surface.", "series": [{"series": "recombinative desorption, as the cover of the other sites changes (reaction: H* + H* → H₂(g); crystal: Si; face: (001)-2×1; at the two atoms of one dimer (Si–H and Ge–H))", "what_changes": "the cover of the other sites", "here": "Cl"}, {"series": "recombinative desorption, as the site's atoms change (reaction: H* + H* → H₂(g); crystal: Si; face: (001)-2×1; cover of the other sites: Cl; site: the two atoms of one dimer)", "what_changes": "the site's atoms", "here": "at the two atoms of one dimer (Si–H and Ge–H)"}, {"series": "recombinative desorption, as the reaction changes (crystal: Si; face: (001)-2×1; cover of the other sites: Cl; site: the two atoms of one dimer; site's atoms: Si and Ge)", "what_changes": "the reaction", "here": "H* + H* → H₂(g), at the two atoms of one dimer (Si–H and Ge–H)"}, {"series": "recombinative desorption, as the face changes (reaction: H* + H* → H₂(g); crystal: Si; cover of the other sites: Cl; site's atoms: Si and Ge)", "what_changes": "the face", "here": "(001)-2×1, at the two atoms of one dimer (Si–H and Ge–H)"}], "method": {"slab": "The slab has 7 atomic layers, and was built at the bulk's r²SCAN+rVV10 lattice constants. Its lowest two layers are held, as is the underside's ending of H. The top's reconstruction and cover were chosen, and weren't tested against others. For this record DFT relaxed all but the 64 held atoms of the slab's 160 (GeSi₁₁₁H₃₄Cl₁₄), in a periodic cell of 15.37 by 15.37 Å at 90° (2.36 nm²) that is 25 Å high.", "dft": "Plane-wave PAW DFT in our DFT code, with a cutoff of 510 eV (around which the plane waves fade out), the single k-point (0.25, 0.25), Gaussian smearing of 0.02 eV and a dipole correction. Each gas is one molecule in a box, at the same cutoff. Structures were converged on r²SCAN+rVV10's own forces, to 0.03 eV/Å unless a doubt says otherwise, by our optimiser, in which a learned potential only chooses the next point. Each energy is then a single point with a search for lower electronic states, magnetic ones included. The values in HSE06-D3(BJ), rev-vdW-DF2, RPBE and ωB97M-V are such single points on r²SCAN+rVV10's structures, and not those methods' own minima or saddles. RPBE has no dispersion term, so can put a state that dispersion binds, as it does a large adsorbed molecule, far too high.", "search": "Paths were searched with the potential PET-MAD (PET-MAD-S 1.6, learned from r²SCAN without spin), with D3(BJ) added. From 3 choices of reacting atoms it relaxed 189 poses with the bonds half made, tried to climb from 4 of them to saddles, and drove the bonds from 20 other starts, and found 24 paths, repeats included. 2 of the lowest paths were then tried in DFT. The record gives one that runs downhill from the gas if there is one, and otherwise the lowest, preferring those without side reactions. Each saddle has a negative curvature in DFT, and was followed down on both sides. A lower path, or another reaction altogether, may exist.", "clusters": "A value “on a cluster” is the slab's in ωB97M-V, plus the named method's less ωB97M-V's on H14GeSi8, which is cut from each structure around the reacting atoms, with H on its 12 cut bonds. A gas is its own cluster. Those runs are our DFT code's, all-electron and scalar-relativistic, with the functionals in x2c-TZVPPall with added diffuse functions, and with no counterpoise correction. CCSD(T) is on restricted Hartree–Fock orbitals, with a frozen core and frozen natural orbitals, in x2c-TZVPPall, and MP2 adds the step to x2c-QZVPPall with diffuse functions, without extrapolating. Whatever the cluster leaves out, such as most of a molecule's binding by dispersion, stays the hybrid's. As a test of the cut, the change from r²SCAN+rVV10 to ωB97M-V in the barrier differs by 0.03 eV between cluster and slab, or 1% of that value.", "zero_point_terms": "They are harmonic, from the vibrations of 8 atoms at and around the reacting bonds, with all the others held. Each is for r²SCAN+rVV10's own states, and needn't suit a method whose value is between others."}, "known_errors": ["This sort of step missed our check against measurements. Against 6 measured barriers to the desorption of H₂ from Si, Ge and diamond, and of HCl and HBr from Ge, with zero-point terms added and the lowest of our mechanisms for each, r²SCAN+rVV10 was off by 0.33 eV on average (15% of their mean size), and too high in 4. On the same structures the error was 0.34 eV (15%) in HSE06-D3(BJ), 0.43 eV (19%) in rev-vdW-DF2, 0.49 eV (21%) in RPBE. Of 8 differences over 0.3 eV between those cases, r²SCAN+rVV10 had the right sign in 8, and was off by 0.63 eV (39%) on average. Most of the references rest on desorption peaks with an assumed prefactor, and are uncertain by about 15%. The largest misses, on diamond, are each for one mechanism. ", "In 94 random steps of this kind, a second search with two to four times the tries found a path more than 0.1 eV lower, or one with no barrier, in 6, where barriers averaged 1.0 eV. Six slower ones hadn't ended, and neither search can find a mechanism that wasn't among its routes.", "On our structures, mostly of non-metals, VASP's single points repeated 133 of r²SCAN+rVV10's barriers to 0.008 eV on average (1% of their mean size), and 159 reaction energies to 0.012 eV (1%). A finer k-mesh moved such values by under 0.01 eV on average (under 1%), and by 0.17 eV at most.", "Energies are electronic ones, extrapolated to no smearing, with no zero-point, thermal or entropy terms and no spin–orbit coupling. They hold for this slab and coverage, and the slab's size wasn't varied for this case."], "doubts": ["Some of these results are doubtful; see the notes after them."], "reacting_bonds": {"site_and_mechanism": "the two groups join and leave", "bonds_to_form": ["H159–H160"], "bonds_to_break": ["Si11–H159", "Ge12–H160"], "pairs_that_the_search_drew_together": ["Si11–H160"]}, "outcome": "One saddle was found on the path.", "values": [{"quantity": "barrier", "definition": "The energy of the saddle less that of the surface before the step. The path itself starts 0.96 eV above the latter, and no barrier between those two was calculated.", "eV": {"r²SCAN+rVV10": 2.25, "CCSD(T) on a cluster": 2.51, "HSE06-D3(BJ)": 2.25, "rev-vdW-DF2": 2.03, "RPBE": 2.06, "ωB97M-V": 2.5}, "agreement": "The slab's 4 methods with dispersion span 0.47 eV, or 21% of r²SCAN+rVV10's value.", "zero_point_term_to_add_eV": {"r²SCAN+rVV10": -0.09}}, {"quantity": "reverse barrier", "definition": "The energy of the saddle less that of the path's end.", "eV": {"r²SCAN+rVV10": 0.46, "CCSD(T) on a cluster": 0.66, "HSE06-D3(BJ)": 0.53, "rev-vdW-DF2": 0.6, "RPBE": 0.64, "ωB97M-V": 0.64}, "agreement": "The slab's 4 methods with dispersion span 0.18 eV, or 39% of r²SCAN+rVV10's value.", "zero_point_term_to_add_eV": {"r²SCAN+rVV10": 0.01}}, {"quantity": "reaction energy", "definition": "The energy of the products apart less that of the surface before the step. It's negative where the step releases energy. The surface after is the lowest of 3 relaxed forms.", "eV": {"r²SCAN+rVV10": 1.88, "CCSD(T) on a cluster": 1.95, "HSE06-D3(BJ)": 1.86, "rev-vdW-DF2": 1.54, "RPBE": 1.39, "ωB97M-V": 2.02}, "agreement": "The slab's 4 methods with dispersion agree on the sign, and span 0.48 eV, or 26% of r²SCAN+rVV10's value. RPBE, without dispersion, has the same sign as r²SCAN+rVV10.", "zero_point_term_to_add_eV": {"r²SCAN+rVV10": -0.15}}, {"quantity": "reaction energy before anything leaves", "definition": "The energy of the path's end less that of the surface before the step.", "eV": {"r²SCAN+rVV10": 1.79, "CCSD(T) on a cluster": 1.85, "HSE06-D3(BJ)": 1.71, "rev-vdW-DF2": 1.43, "RPBE": 1.42, "ωB97M-V": 1.86}, "agreement": "The slab's 4 methods with dispersion agree on the sign, and span 0.43 eV, or 24% of r²SCAN+rVV10's value. RPBE, without dispersion, has the same sign as r²SCAN+rVV10.", "zero_point_term_to_add_eV": {"r²SCAN+rVV10": -0.1}}, {"quantity": "desorption energy of what leaves", "definition": "The energy of the products apart less that of the path's end. It includes the surface's relaxation afterwards, and no barrier to it was searched for.", "eV": {"r²SCAN+rVV10": 0.09, "CCSD(T) on a cluster": 0.1, "HSE06-D3(BJ)": 0.15, "rev-vdW-DF2": 0.11, "RPBE": -0.03, "ωB97M-V": 0.16}, "agreement": "The slab's 4 methods with dispersion agree on the sign, and span 0.07 eV.", "zero_point_term_to_add_eV": {"r²SCAN+rVV10": -0.05}}], "rate_constants": {"about": "log₁₀ of rates in s⁻¹ over one saddle at one site, by harmonic transition-state theory. Each takes its method's energies, and r²SCAN+rVV10's quantum vibrations of the atoms that the zero-point terms cover, with those under 50 cm⁻¹ raised to that. The spread is that of the methods with dispersion. It isn't the whole error, since tunnelling, other paths, anharmonic motion and the other atoms' entropy are left out. None is given where a barrier is too low for the theory, or from a molecule that the method binds by under 3kT. They haven't been checked against measurements, and aren't rates of growth or etching.", "tables": [{"of": "From the surface before the step over the saddle.", "rates": [{"celsius": 400, "log10_per_second": {"r²SCAN+rVV10": -2.9, "CCSD(T) on a cluster": -4.8, "HSE06-D3(BJ)": -2.8, "rev-vdW-DF2": -1.2, "RPBE": -1.4, "ωB97M-V": -4.8}, "spread_in_decades": 3.6}, {"celsius": 600, "log10_per_second": {"r²SCAN+rVV10": 0.9, "CCSD(T) on a cluster": -0.6, "HSE06-D3(BJ)": 0.9, "rev-vdW-DF2": 2.2, "RPBE": 2.0, "ωB97M-V": -0.6}, "spread_in_decades": 2.8}, {"celsius": 800, "log10_per_second": {"r²SCAN+rVV10": 3.3, "CCSD(T) on a cluster": 2.1, "HSE06-D3(BJ)": 3.3, "rev-vdW-DF2": 4.3, "RPBE": 4.2, "ωB97M-V": 2.1}, "spread_in_decades": 2.2}, {"celsius": 1000, "log10_per_second": {"r²SCAN+rVV10": 4.9, "CCSD(T) on a cluster": 3.9, "HSE06-D3(BJ)": 4.9, "rev-vdW-DF2": 5.8, "RPBE": 5.7, "ωB97M-V": 3.9}, "spread_in_decades": 1.9}]}]}, "notes": ["HSE06-D3(BJ)'s values are less sure, since the program warned of the path's end and the surface after the step (dispersion reference change)."], "states": {"about": "All of these are r²SCAN+rVV10's, unless a key names another method. An atom's number is its place in the cell, and a bonded neighbour is any atom within about 1.3 times the sum of the covalent radii, which at a saddle can be a mere contact. Energies count from the surface before the step, with any arriving gas far away. An imaginary wavenumber is from DFT's curvature along a direction that the optimiser's model gave, so its size is a lower limit. Stiff vibrations are the harmonic ones above 1300 cm⁻¹, of the atoms around the reacting bonds alone. Bader's charges are left out where their basins were doubtful, and on a slab with covalent bonds between like atoms, where their signs can mislead. Löwdin's are on another scale, and are too positive by the electrons that their orbitals miss, as their mean shows. A slab's gap and edges are those of the whole thin slab at its k-points, surface states and underside included, so they aren't the material's own. Those points omit Γ, so they can overstate even the slab's gap, and serve only to compare states. Where a molecule has no bound empty level, its LUMO is a state of its box. The dipole is the whole cell's, and is positive where its positive end is on top.", "in_order": [{"state": "the surface before the step", "is": "a minimum", "energy_eV": 0.0, "lengths_Å": {"H159–H160": 3.58, "Si11–H159": 1.49, "Ge12–H160": 1.53, "Si11–H160": 3.35}, "stiff_vibrations_per_cm": [2100, 2189], "bonded_neighbours_Å": {"Si11": "H159 1.49, Si27 2.36, Si23 2.36, Ge12 2.45", "Ge12": "H160 1.53, Si24 2.40, Si28 2.40, Si11 2.45", "H159": "Si11 1.49", "H160": "Ge12 1.53"}, "loewdin_charges_e": {"Si11": 0.19, "Ge12": 0.05, "H159": -0.02, "H160": 0.01, "mean of all atoms": 0.04}, "gap_eV": {"r²SCAN+rVV10": 1.85, "HSE06-D3(BJ)": 2.32}, "band_edges_from_the_vacuum_eV": {"r²SCAN+rVV10": {"highest_filled": -6.29, "lowest_empty": -4.44}, "HSE06-D3(BJ)": {"highest_filled": -6.62, "lowest_empty": -4.31}}, "dipole_e_Å": -1.07}, {"state": "the path's start", "is": "a minimum", "energy_eV": 0.96, "lengths_Å": {"H159–H160": 2.36, "Si11–H159": 1.49, "Ge12–H160": 1.86, "Si11–H160": 1.58}, "other_bonds_since_the_reactants": "Si11–Ge12 parted"}, {"state": "the saddle", "is": "a saddle", "energy_eV": 2.25, "lengths_Å": {"H159–H160": 1.04, "Si11–H159": 1.64, "Ge12–H160": 2.1, "Si11–H160": 1.67}, "angles_deg": {"Si11–H159–H160": 73, "Ge12–H160–H159": 155}, "imaginary_wavenumber_per_cm": 984, "stiff_vibrations_per_cm": [1530, 1781], "bonded_neighbours_Å": {"Si11": "H159 1.64, H160 1.67, Si23 2.34, Si27 2.34, Ge12 2.56", "Ge12": "Si24 2.46, Si28 2.46, Si11 2.56", "H159": "Si11 1.64", "H160": "Si11 1.67"}, "loewdin_charges_e": {"Si11": 0.23, "Ge12": -0.17, "H159": 0.07, "H160": 0.17, "mean of all atoms": 0.04}, "gap_eV": {"r²SCAN+rVV10": 1.71, "HSE06-D3(BJ)": 2.1}, "dipole_e_Å": -1.03}, {"state": "the path's end", "is": "a minimum", "energy_eV": 1.79, "lengths_Å": {"H159–H160": 0.75, "Si11–H159": 2.81, "Ge12–H160": 3.7, "Si11–H160": 2.72}, "stiff_vibrations_per_cm": [4319], "bonded_neighbours_Å": {"Si11": "Si27 2.33, Si23 2.33, Ge12 2.42", "Ge12": "Si11 2.42, Si28 2.47, Si24 2.47", "H159": "H160 0.75", "H160": "H159 0.75"}, "loewdin_charges_e": {"Si11": 0.29, "Ge12": -0.13, "H159": 0.05, "H160": 0.05, "mean of all atoms": 0.04}, "gap_eV": {"r²SCAN+rVV10": 1.34, "HSE06-D3(BJ)": 1.76}, "dipole_e_Å": -1.07}, {"state": "the surface after the step", "is": "a minimum", "bonded_neighbours_Å": {"Si11": "Si23 2.33, Si27 2.33, Ge12 2.41", "Ge12": "Si11 2.41, Si24 2.47, Si28 2.47"}, "loewdin_charges_e": {"Si11": 0.29, "Ge12": -0.12, "mean of all atoms": 0.04}, "gap_eV": {"r²SCAN+rVV10": 1.22, "HSE06-D3(BJ)": 1.64}, "band_edges_from_the_vacuum_eV": {"r²SCAN+rVV10": {"highest_filled": -6.21, "lowest_empty": -4.99}, "HSE06-D3(BJ)": {"highest_filled": -6.48, "lowest_empty": -4.84}}, "dipole_e_Å": -1.12}, {"state": "the leaving gas", "is": "a molecule of H₂", "lengths_Å": {"H159–H160": 0.74}, "stiff_vibrations_per_cm": [4428], "bonded_neighbours_Å": {"H159": "H160 0.74", "H160": "H159 0.74"}, "loewdin_charges_e": {"H159": 0.04, "H160": 0.04, "mean of all atoms": 0.04}, "homo_lumo_gap_eV": {"r²SCAN+rVV10": 10.91, "HSE06-D3(BJ)": 11.49}}]}, "structures": {"about": "Positions in Å of the reacting groups and the atoms that hold them, with the vacuum along +z. The slab is periodic in its plane, so two bonded atoms may be printed a cell apart. The minima and saddles are r²SCAN+rVV10's.", "the path's start": "Si11 8.03 7.69 15.03; Ge12 11.37 7.69 15.44; Si23 7.78 5.74 13.74; Si24 11.44 5.84 13.80; Si27 7.78 9.63 13.74; Si28 11.44 9.54 13.80; H159 7.29 7.69 16.32; H160 9.52 7.69 15.55", "the saddle": "Si11 8.55 7.69 14.70; Ge12 11.02 7.69 15.35; Si23 7.79 5.70 13.73; Si24 11.41 5.82 13.80; Si27 7.79 9.67 13.73; Si28 11.41 9.55 13.80; H159 8.10 7.69 16.27; H160 9.13 7.69 16.27", "the path's end": "Si11 8.76 7.69 14.60; Ge12 11.05 7.69 15.41; Si23 7.78 5.75 13.75; Si24 11.42 5.84 13.81; Si27 7.78 9.63 13.76; Si28 11.42 9.53 13.81; H159 7.07 7.68 16.84; H160 7.77 7.69 17.12"}, "notes_on_the_results": {"doubts": ["As relaxed, the path's start differs from the surface as it was built and described: it has gained 1 Si–H bond and has lost 1 Si–Ge bond.", "The path's start lies 0.96 eV above the surface before the step. No path up to it was converged, so a higher saddle may lie there.", "By the path's start, Si11–Ge12 parted too. The equation doesn't show that, and the energies include it."]}, "run_times": ["relaxations with the learned potential PET-MAD and D3(BJ) (160 atoms): 23 s on 8 vCPUs (Intel Xeon).", "search for the step's paths with the learned potential PET-MAD and D3(BJ) (160 atoms): 975 s on 16 vCPUs (Intel Xeon).", "r²SCAN+rVV10 relaxation in our DFT code, with the learned potential PET-MAD choosing the steps, 4 runs (158 to 160 atoms): 66 to 166 s each on 16 vCPUs (AMD EPYC, Intel Xeon).", "r²SCAN+rVV10 single point in our DFT code, with a search for lower electronic states, 8 runs (158 to 160 atoms): 130 to 375 s each on 16 vCPUs (AMD EPYC, Intel Xeon).", "r²SCAN+rVV10 search for saddles and their ends in our DFT code, with the learned potential PET-MAD choosing the steps (160 atoms): 1,315 s on 16 vCPUs (AMD EPYC).", "r²SCAN+rVV10 relaxation of a molecule in our DFT code, with the learned potential PET-MAD choosing the steps (2 atoms): 33 s on 8 vCPUs (Intel Xeon).", "r²SCAN+rVV10 single point of a molecule in our DFT code, with a search for lower electronic states (2 atoms): 53 s on 8 vCPUs (Intel Xeon).", "rev-vdW-DF2 single point of a molecule in our DFT code, with a search for lower electronic states (2 atoms): 31 s on 8 vCPUs (Intel Xeon).", "RPBE single point of a molecule in our DFT code, with a search for lower electronic states (2 atoms): 22 s on 8 vCPUs (Intel Xeon).", "HSE06-D3(BJ) single point of a molecule in our DFT code, with a search for lower electronic states (2 atoms): 18 s on 8 vCPUs (Intel Xeon).", "ωB97M-V single point of a molecule in our DFT code, with a search for lower electronic states (2 atoms): 67 s on 8 vCPUs (Intel Xeon).", "rev-vdW-DF2 single point in our DFT code, with a search for lower electronic states (160 atoms): 118 s on 16 vCPUs (AMD EPYC).", "RPBE single point in our DFT code, with a search for lower electronic states (160 atoms): 93 s on 16 vCPUs (Intel Xeon).", "HSE06-D3(BJ) single point in our DFT code, with a search for lower electronic states (160 atoms): 29 s on one H200.", "ωB97M-V single point in our DFT code, with a search for lower electronic states (160 atoms): 59 s on one H200.", "rev-vdW-DF2 single points on 3 structures in our DFT code, with a search for lower electronic states (160 atoms): 366 s on 16 vCPUs (Intel Xeon).", "RPBE single points on 3 structures in our DFT code, with a search for lower electronic states (160 atoms): 203 s on 16 vCPUs (AMD EPYC).", "HSE06-D3(BJ) single points on 3 structures in our DFT code, with a search for lower electronic states (160 atoms): 1,872 s on 16 vCPUs (AMD EPYC).", "a run of our DFT code that needed more memory (158 atoms): 903 s on 16 vCPUs (AMD EPYC).", "ωB97M-V single points on 3 structures in our DFT code, with a search for lower electronic states (160 atoms): 5,318 s on 32 vCPUs (Intel Xeon).", "r²SCAN+rVV10 force constants by finite differences in our DFT code, 4 runs (158 to 160 atoms): 626 to 1,864 s each on 16 vCPUs (AMD EPYC, Intel Xeon).", "r²SCAN+rVV10 force constants by finite differences in our DFT code (2 atoms): 53 s on 8 vCPUs (Intel Xeon).", "single points of a molecule or a capped cluster in HSE06-D3(BJ), ωB97M-V, r²SCAN+rVV10, in a triple-zeta basis, in our DFT code, 5 runs (2 to 23 atoms): 3 to 165 s each on 8 vCPUs (AMD EPYC, Intel Xeon).", "CCSD(T) of a molecule or a capped cluster in a triple-zeta basis, with MP2 in a quadruple-zeta one, in our DFT code, 4 runs (21 to 23 atoms): 131 to 167 s each on 32 vCPUs (AMD EPYC 9755, Intel Xeon).", "CCSD(T) of a molecule or a capped cluster in a triple-zeta basis, with MP2 in a quadruple-zeta one, in our DFT code (2 atoms): 3 s on 8 vCPUs (AMD EPYC)."]}